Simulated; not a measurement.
{"formula": "Ag2HgGeTe2S2", "space_group": "C2", "property": "point defect", "of": {"defect": "Ag vacancy"}, "method": {"name": "r²SCAN+rVV10 supercell at one k-point, searched from several starting structures in PBEsol, corrected for its size, and set against HSE06's band edges", "program": "VASP 6.6.1, with our DFT code for the band edges and the permittivity, and pydefect 0.10.1 for the correction", "known_error": "This sort of defect wasn't checked systematically, but donors' levels deeper than 0.1 eV were 0.4 eV from measured ones on average, and anion vacancies' 0.6 eV; formation energies were 0.5 eV off for Schottky and Frenkel pairs, nearly all in halides, and a like calculation of neutral oxygen vacancies was 0.8 eV off."}, "notes": ["The remaining notes are on the crystal's structure and ground state.", "r²SCAN+rVV10 puts Cu's and Ag's filled d levels too high, so such a compound's gap is typically 0.6 to 1.1 eV too narrow, and can close.", "With spin–orbit coupling a gap in r²SCAN+rVV10 is usually too narrow, so it needn't be nearer the real one than the gap without."], "caution": "Some of these results are doubtful; see the notes after them.", "values": {"host_band_gap_eV": 0.86, "stable_charges": [0, -1], "transition_levels": [{"charges": "0/-1", "above_valence_band_eV": 0.04, "below_conduction_band_eV": 0.82, "kind": "shallow acceptor"}], "formation_energy_with_fermi_level_at_valence_band_top_eV": {"0": 0.67, "-1": 0.71}, "formation_energy_with_fermi_level_in_mid_gap_eV": 0.28, "growth_for_these_energies": {"favours_the_defect": "most", "chemical_potentials_from_elements_at_0_K_eV": {"Ag": -0.12}, "in_equilibrium_with": ["the phases into which the crystal would decompose, in its place", "elemental Te", "solid Ag₂Te from the Materials Project"]}, "opposite_growth": {"chemical_potentials_from_elements_at_0_K_eV": {"Ag": 0.0}, "in_equilibrium_with": ["the phases into which the crystal would decompose, in its place", "elemental Ag"], "adds_to_formation_energy_eV": 0.12}}, "structure": {"cell": {"a": 13.286, "b": 5.929, "c": 5.912, "beta": 114.69}, "sites": [["Ag", "4c", 0.245, 0, 0.3191], ["Hg", "2a", 0, 0.4226, 0], ["Ge", "2b", 0, 0.9197, 0.5], ["Te", "4c", 0.139, 0.1829, 0.8427], ["S", "4c", 0.1063, 0.7268, 0.3582]], "relaxed_in": "r²SCAN+rVV10", "starting_structure": "a calculated one from the Open Quantum Materials Database"}, "ground_state": {"method": "r²SCAN+rVV10", "program": "our DFT code", "energy_above_hull_meV_per_atom": 47, "magnetic_order": "none"}, "notes_on_the_results": {"notes": ["Charges from +1 to −1 were calculated, in a supercell of 48 atoms whose images lie 11.2 Å apart. There, at one mean-value k-point, away from Γ, VASP relaxed six defect structures with PBEsol, and then, with r²SCAN+rVV10, the best at each charge that the defect held. A relaxation stops, often at its first step in the second functional, once it is predicted to gain under 4 meV more in the first or 8 meV in the second, and that gain is counted. One that runs out of steps may have up to 50 meV left. The size correction (after Kumagai and Oba) uses a static permittivity of 12.4 to 16.5 by axis, from our DFT code's perturbation theory with r²SCAN. That functional gives this crystal a direct gap of only 0.45 eV, so the permittivity is a rough one, from a coarse k-mesh that avoids the points of high symmetry.", "Aligned by the mean electrostatic potential, HSE06's valence-band top lies 0.31 eV below r²SCAN+rVV10's, and its conduction-band bottom 0.15 eV above r²SCAN+rVV10's, whose gap is 0.40 eV with the supercell's settings. These values leave out spin–orbit coupling, which narrows the ground state's gap by 0.11 eV. Unless it is said below, a deep level stays put while those edges move, so its depth changes by that edge's shift.", "The level (0/−1) is shallow: no deeper state of its hole was found by a search that began in PBEsol, and a hydrogen-like model with a calculated band mass of 0.68 free-electron masses binds it by roughly 0.043 eV.", "At a charge of −1, its 2 nearest S (at first 2.49 to 2.53 Å away) move about 0.15 Å inwards, and its 2 nearest Te (at first 2.79 to 2.84 Å away) move about 0.25 Å inwards.", "These energies put the crystal 47 meV per atom above its competing phases of other formulas, so it is taken as level with them, which narrows the chemical potentials' range or fixes them.", "With the Fermi level less than 0.15 eV below the conduction-band bottom its energy is below zero, so it would form until it had pushed the Fermi level back."]}, "run_times": {"this_property": ["Our DFT code, r²SCAN single point, 2 runs (8 atoms): 6 s (48 k-points) and 11 s (200 k-points) on 4 vCPUs.", "Our DFT code, r²SCAN single point with band energies, 4 runs (8 atoms): from 11 s (120 k-points, bands at 10 k-points) to 35 s (120 k-points, bands at 179 k-points) on 4 vCPUs (Intel Xeon), summing to 83 s.", "Our DFT code, HSE06 single point with band energies (8 atoms, 75 k-points, bands at 3 k-points): 81 s on 16 vCPUs (AMD EPYC).", "Our DFT code, HSE06 single point (8 atoms, 75 k-points): 70 s on 16 vCPUs (AMD EPYC).", "Our DFT code, r²SCAN DFPT permittivity and Born charges with their ground state (8 atoms, 42 k-points): 4.3 min on 4 vCPUs (Intel Xeon 6975P-C).", "Our DFT code, r²SCAN DFPT Γ-point phonons with their ground state (8 atoms, 42 k-points): 33 min on 4 vCPUs (Intel Xeon 6975P-C).", "pydefect, finite-size charge corrections, 5 runs: 3 to 4 s each on 4 vCPUs (AMD EPYC), summing to 16 s.", "Its runs, timed or not, include those on the perfect crystal, and any on an element, but not those behind its hull of competing phases."]}}